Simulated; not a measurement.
{"formula": "Ca3Co2Ga9", "space_group": "Immm", "property": "Bader charges", "method": {"name": "r²SCAN, with Bader's analysis of the density", "program": "our DFT code", "known_error": "In our tests on over 100 crystals, our DFT code's and VASP's mean charges of an element differed by 0.01 e in the median, and by about 0.3 e at most, in perchlorates, where our DFT code's match a calculation with all the electrons."}, "notes": ["Sites are numbered by element in the order of the structure's list, and are given only where an element's atoms differ by 0.05 e or more.", "A Bader charge is not an oxidation state: in a salt it's usually smaller, and in an alloy it also counts how the atoms share the space.", "Our own script averages the atoms' charges, and gives any maximum of the density on a bond between two like atoms of a non-metal or metalloid to those atoms.", "Electrons between the atoms, as in an electride, count as an atom's unless the density has a maximum there.", "The remaining notes are on the crystal's structure and ground state.", "r²SCAN puts the magnetic metals Cr, Fe and Co too low in energy beside many of their compounds, so one that has been made can seem unstable, most of all where that element is among its competing phases.", "r²SCAN can give a metal moments that are too large, or that the real one lacks, and can choose the wrong order."], "values": {"mean_charges_e": {"Ca": 1.33, "Co": -0.25, "Ga": -0.39}, "charges_of_unlike_sites_e": {"Ga1": -0.2, "Ga2": -0.36, "Ga3": -0.47}, "mean_basin_volumes_Å3": {"Ca": 13.3, "Co": 15.6, "Ga": 19.7}}, "structure": {"cell": {"a": 4.197, "b": 9.551, "c": 12.403}, "sites": [["Ca", "2a", 0, 0, 0], ["Ca", "4i", 0, 0, 0.3029], ["Co", "4h", 0, 0.188, 0.5], ["Ga", "2d", 0.5, 0, 0.5], ["Ga", "8l", 0, 0.2839, 0.1299], ["Ga", "8l", 0, 0.36, 0.345]], "relaxed_in": "r²SCAN", "starting_structure": "a calculated one from the Alexandria database"}, "ground_state": {"method": "r²SCAN", "program": "our DFT code", "energy_above_hull_meV_per_atom": 66, "magnetic_order": "antiferromagnetic"}, "run_times": {"this_property": ["Our DFT code, r²SCAN single point with Bader charges (28 atoms, 200 k-points, spin-polarised): 2.9 min on 16 vCPUs (Intel Xeon)."]}}